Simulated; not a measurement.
{"material": "amorphous SiO₂/largely crystalline HfO₂ with an oxide layer of 75% Ca and 25% P", "family": "dipole layers between amorphous silica and largely crystalline hafnia", "design": {"dopant": "P", "codopant": "Ca", "share": 75}, "added_cations_1e14_per_cm2": {"Ca": 5.44, "P": 1.81}, "method": "Learned potentials made this structure. NEP89 quenched the two films, and PET-MAD relaxed them, and then, with every mass set to 25 u, melted the middle of the stack at 5000 K, held it at 3200 K for 4.5 ps, cooled it to 1400 K in 9 ps and then to 100 K, and relaxed it. r²SCAN at 500 eV (PAW, Γ point, dipole correction) then relaxed it for up to 12 steps, towards 0.12 eV/Å. Atoms tagged 0 stayed where the potentials put them, and those tagged 2 moved as one body. The undoped stacks' and crystalline oxides' values were calculated beforehand in the DFT code, with the same PAW files. A threshold shift is the vacuum step of a blank, which is the same stack with a layer of HfO₂, less this stack's. In trials with P alone, no chain of bonds joined the silica to the hafnia in 3 of 16 cells. The shift of such a cell is that of two separate faces with the oxide between them, and not of a bonded gate stack.", "check_against_measurements": "This method missed its check: for six elements, differences between mean shifts were 0.32 V off, where 0.25 was allowed and predicting no change gives 0.44. That supports a large change's direction, and not its size. The other quantities are unchecked. No measured shift was compared for Ca. No measured shift was compared for P.", "limits": "There is no silicon channel, gate metal or fixed charge, and the layer was put at the interface by hand. The potentials have no explicit long-range electrostatics. PET-MAD's energies favour large dipoles more than r²SCAN's do, so it probably exaggerates differences between layers. The slab's free faces can set its gap. The melt's height is fixed by an assumed volume for each oxide, which the added thickness mostly repeats.", "note": "This is one small glass. Its step scatters from glass to glass by 0.6 to 1.2 V, depending on the layer, so only the mean of many is a prediction. A state's shares are as the DFT code divides it among the atoms, and another division would give other shares.", "zero_of_the_shifts": "The blank only adds HfO₂ to HfO₂, which should shift nothing, yet its vacuum step lies 0.26 ± 0.05 V from that of the stack with no layer, for an unknown cause. So the zero of these shifts is unsure by about that much, and those from the blank were mostly more negative than the measured ones.", "threshold_shift_of_all_cells_V": {"mean": -0.69, "standard_error": 0.088, "cells": 128, "mean_from_the_stack_with_no_layer": -0.425}, "r2SCAN": {"vacuum_step_hafnia_less_silica_eV": 1.725, "slab_gap_eV": 2.23, "highest_filled_state_shares": {"O": 0.96, "Si": 0.0, "Hf": 0.04, "Ca": 0.0, "P": 0.0}, "lowest_empty_state_shares": {"O": 0.61, "Si": 0.38, "Hf": 0.0, "Ca": 0.01, "P": 0.0}, "threshold_shift_V": -3.347, "largest_force_left_eV_per_angstrom": 0.457, "dopants": {"Ca": {"effective_coordination_number": 4.91, "oxygen_bond_angstrom": 2.348, "share_of_its_oxygens_on_Si": 0.41, "share_of_its_oxygens_on_Hf": 0.74}, "P": {"effective_coordination_number": 3.91, "oxygen_bond_angstrom": 1.536, "share_of_its_oxygens_on_Si": 0.25, "share_of_its_oxygens_on_Hf": 0.5}}, "Si_O_Si_bridges": 40, "oxygens_on_one_Si": 15, "O_O_bonds": 0}, "structure_from_the_learned_potentials": {"cell_angstrom": [10.5, 10.5, 29.0], "elements": "O Si O Si O O O Si Si Si Si O O O O O O O Si O O O O O O O O Si Si O O O Si Si Si Si O O O O O Si O Si Si O O Si O O O Si Si Si O O Si O O O O O O O O O O Si Si O O Si O O O O Hf O Hf O Hf O O O O O O O Hf O O O O Hf O Hf Hf Hf Hf Hf O O O O O O O O Hf Hf O O O O O O O O Hf Hf O O Hf O Hf O O Hf O Hf O Hf O O Hf O Hf O Hf Hf O Hf O O Ca O O O Ca Ca O P O O Ca O O Ca O O Ca O P", "tags": "1110001101110111100011001101110100101100111100011110000000010000010000011221121111111212211212212211222212111121112221121222222221121121221211221111111111111111111", "positions_angstrom": [[5.836, 0.575, 17.671], [4.096, 2.472, 13.351], [6.168, 2.612, 9.8], [8.991, 2.382, 6.433], [5.299, 9.043, 7.332], [9.316, 6.219, 5.347], [4.258, 0.962, 12.926], [9.358, 1.202, 14.285], [4.609, 7.704, 7.915], [0.389, 4.522, 10.519], [4.894, 3.234, 10.604], [0.354, 0.403, 10.977], [9.418, 9.768, 7.695], [7.457, 3.743, 14.449], [6.964, 5.76, 9.907], [0.877, 5.151, 11.898], [4.338, 4.636, 9.892], [3.86, 3.095, 8.221], [1.38, 1.75, 6.792], [6.755, 5.609, 5.34], [9.309, 1.668, 12.693], [4.883, 7.58, 9.519], [10.026, 8.776, 5.346], [5.055, 3.831, 6.081], [4.993, 6.348, 11.857], [8.461, 1.29, 10.195], [8.08, 2.36, 7.787], [5.934, 6.876, 10.665], [0.133, 9.295, 11.286], [9.174, 9.186, 12.01], [10.437, 7.407, 7.545], [4.943, 3.43, 12.201], [5.292, 5.45, 6.013], [2.692, 6.386, 6.364], [3.088, 1.471, 9.172], [8.342, 5.941, 8.973], [5.038, 9.972, 15.411], [1.298, 8.571, 12.089], [0.071, 2.704, 6.706], [8.96, 0.892, 5.729], [1.773, 4.315, 9.588], [9.748, 1.593, 11.166], [9.689, 5.378, 9.74], [7.592, 9.04, 12.344], [9.948, 10.167, 6.196], [8.339, 5.241, 7.532], [8.464, 3.611, 5.514], [7.366, 1.666, 9.098], [6.681, 10.346, 12.358], [6.957, 7.968, 11.324], [3.567, 2.173, 10.497], [4.161, 2.634, 6.698], [5.199, 0.071, 7.847], [8.218, 5.172, 5.913], [0.951, 0.298, 6.194], [2.693, 2.35, 6.027], [10.4, 7.28, 5.914], [2.547, 5.174, 7.457], [3.906, 0.121, 8.826], [0.001, 8.596, 9.827], [8.208, 7.57, 8.814], [5.4, 6.366, 7.38], [3.919, 6.022, 5.33], [6.625, 0.3, 8.555], [1.715, 1.569, 8.356], [10.36, 2.994, 10.661], [4.995, 1.237, 6.721], [9.597, 8.398, 8.545], [3.162, 4.442, 8.785], [3.12, 7.67, 7.258], [1.366, 6.71, 5.512], [4.723, 10.094, 16.993], [9.281, 4.934, 15.72], [1.924, 9.802, 23.666], [1.925, 6.305, 23.67], [2.211, 8.621, 19.08], [9.88, 1.284, 19.46], [1.923, 2.802, 23.666], [9.539, 6.525, 17.067], [8.808, 6.954, 18.998], [5.989, 0.564, 14.105], [0.128, 9.906, 20.081], [2.304, 8.585, 16.099], [5.405, 6.432, 20.047], [8.374, 2.775, 19.743], [4.33, 4.555, 21.656], [3.311, 0.282, 17.439], [9.579, 4.56, 21.655], [3.075, 8.053, 23.242], [10.271, 8.567, 17.657], [4.864, 8.57, 17.621], [9.583, 8.052, 21.657], [5.421, 9.51, 19.994], [3.072, 1.053, 23.239], [6.85, 1.055, 21.853], [3.902, 3.638, 16.01], [0.489, 9.803, 22.137], [5.74, 6.304, 22.141], [0.055, 7.97, 19.564], [4.194, 7.983, 19.49], [9.576, 1.059, 21.654], [1.604, 4.555, 21.852], [9.616, 9.807, 23.605], [9.614, 2.807, 23.606], [9.861, 4.714, 18.203], [9.617, 6.304, 23.612], [3.007, 3.586, 19.369], [0.802, 6.168, 20.039], [1.453, 4.609, 18.681], [1.503, 9.768, 17.551], [6.854, 4.556, 21.85], [0.48, 2.986, 19.973], [10.482, 0.156, 14.627], [0.644, 0.984, 17.948], [4.326, 1.054, 21.656], [7.176, 6.304, 23.669], [4.366, 9.805, 23.614], [2.036, 6.42, 14.431], [8.601, 4.731, 19.69], [8.321, 1.055, 23.238], [1.022, 6.347, 17.267], [4.366, 6.302, 23.61], [8.326, 8.054, 23.24], [1.609, 8.054, 21.85], [3.072, 4.552, 23.24], [7.173, 2.806, 23.667], [6.856, 8.053, 21.852], [5.736, 2.806, 22.14], [7.175, 9.803, 23.667], [6.891, 2.274, 18.387], [8.192, 0.612, 18.626], [5.737, 9.803, 22.141], [5.013, 3.279, 17.575], [5.124, 2.493, 14.664], [0.487, 2.805, 22.137], [5.579, 2.694, 20.008], [8.324, 4.555, 23.24], [1.601, 1.054, 21.85], [4.798, 4.578, 19.313], [0.489, 6.305, 22.14], [6.868, 4.607, 18.797], [2.764, 6.632, 16.291], [4.331, 8.06, 21.659], [4.363, 2.804, 23.609], [0.914, 8.705, 14.317], [7.673, 7.455, 16.255], [7.673, 6.35, 13.889], [2.11, 4.146, 16.674], [0.842, 4.459, 14.282], [3.728, 1.43, 19.474], [4.402, 5.444, 15.534], [8.492, 3.614, 15.509], [2.848, 3.27, 13.963], [9.708, 2.702, 14.989], [7.164, 9.17, 18.4], [3.462, 6.013, 18.34], [7.834, 0.902, 14.731], [2.594, 6.642, 12.224], [7.611, 8.744, 14.009], [9.676, 7.462, 14.97], [5.897, 5.16, 13.702], [7.967, 2.996, 16.797], [8.137, 7.461, 14.77]]}, "structure_after_r2SCAN": {"cell_angstrom": [10.5, 10.5, 29.0], "elements": "O Si O Si O O O Si Si Si Si O O O O O O O Si O O O O O O O O Si Si O O O Si Si Si Si O O O O O Si O Si Si O O Si O O O Si Si Si O O Si O O O O O O O O O O Si Si O O Si O O O O Hf O Hf O Hf O O O O O O O Hf O O O O Hf O Hf Hf Hf Hf Hf O O O O O O O O Hf Hf O O O O O O O O Hf Hf O O Hf O Hf O O Hf O Hf O Hf O O Hf O Hf O Hf Hf O Hf O O Ca O O O Ca Ca O P O O Ca O O Ca O O Ca O P", "tags": "1110001101110111100011001101110100101100111100011110000000010000010000011221121111111212211212212211222212111121112221121222222221121121221211221111111111111111111", "positions_angstrom": [[5.857, 1.015, 17.35], [4.195, 2.537, 13.275], [6.17, 2.634, 9.734], [8.991, 2.382, 6.433], [5.299, 9.043, 7.332], [9.316, 6.219, 5.347], [4.45, 1.063, 12.808], [9.663, 1.314, 14.406], [4.609, 7.704, 7.915], [0.422, 4.6, 10.522], [4.911, 3.271, 10.544], [0.425, 0.474, 10.723], [9.418, 9.768, 7.695], [7.816, 3.854, 13.876], [6.975, 5.811, 9.918], [0.973, 5.344, 11.805], [4.359, 4.68, 9.839], [3.86, 3.095, 8.221], [1.38, 1.75, 6.792], [6.755, 5.609, 5.34], [9.697, 1.487, 12.748], [4.873, 7.609, 9.507], [10.026, 8.776, 5.346], [5.055, 3.831, 6.081], [5.056, 6.426, 11.83], [8.512, 1.408, 10.215], [8.08, 2.36, 7.787], [5.973, 6.968, 10.653], [0.218, 9.392, 11.149], [9.255, 9.268, 11.87], [10.437, 7.407, 7.545], [4.975, 3.534, 12.107], [5.292, 5.45, 6.013], [2.692, 6.386, 6.364], [3.067, 1.446, 9.202], [8.342, 5.941, 8.973], [5.271, 10.238, 15.133], [1.426, 8.769, 11.953], [0.071, 2.704, 6.706], [8.96, 0.892, 5.729], [1.765, 4.293, 9.554], [9.846, 1.637, 11.167], [9.696, 5.392, 9.71], [7.642, 9.279, 12.141], [9.948, 10.167, 6.196], [8.339, 5.241, 7.532], [8.464, 3.611, 5.514], [7.381, 1.669, 9.117], [6.897, 10.68, 12.107], [6.941, 8.173, 11.192], [3.566, 2.214, 10.475], [4.161, 2.634, 6.698], [5.199, 0.071, 7.847], [8.218, 5.172, 5.913], [0.951, 0.298, 6.194], [2.693, 2.35, 6.027], [10.4, 7.28, 5.914], [2.547, 5.174, 7.457], [3.906, 0.121, 8.826], [0.079, 8.578, 9.759], [8.208, 7.57, 8.814], [5.4, 6.366, 7.38], [3.919, 6.022, 5.33], [6.625, 0.3, 8.555], [1.715, 1.569, 8.356], [10.382, 3.093, 10.769], [4.995, 1.237, 6.721], [9.597, 8.398, 8.545], [3.162, 4.442, 8.785], [3.12, 7.67, 7.258], [1.366, 6.71, 5.512], [4.784, 10.51, 16.659], [9.368, 5.217, 15.353], [1.978, 10.309, 23.32], [1.979, 6.811, 23.324], [2.239, 9.173, 18.595], [9.907, 1.742, 19.138], [1.976, 3.309, 23.32], [9.606, 6.887, 16.799], [8.934, 7.398, 18.69], [6.291, 0.832, 13.949], [0.133, 10.383, 19.744], [2.458, 8.891, 15.713], [5.446, 6.942, 19.7], [8.428, 3.269, 19.372], [4.383, 5.061, 21.31], [3.347, 0.779, 16.856], [9.632, 5.067, 21.309], [3.129, 8.56, 22.896], [10.38, 8.958, 17.234], [4.879, 9.016, 17.334], [9.636, 8.559, 21.311], [5.411, 10.035, 19.647], [3.125, 1.56, 22.893], [6.904, 1.562, 21.507], [3.816, 3.786, 15.854], [0.543, 10.309, 21.791], [5.794, 6.811, 21.795], [0.244, 8.489, 19.162], [4.187, 8.484, 19.178], [9.629, 1.566, 21.308], [1.658, 5.061, 21.506], [9.669, 10.313, 23.259], [9.667, 3.314, 23.26], [9.833, 5.132, 17.897], [9.671, 6.811, 23.266], [3.071, 4.035, 19.082], [0.916, 6.648, 19.674], [1.433, 4.96, 18.457], [1.463, 10.321, 16.907], [6.908, 5.062, 21.504], [0.53, 3.46, 19.629], [10.825, 0.341, 14.951], [0.738, 1.482, 17.677], [4.379, 1.561, 21.31], [7.23, 6.811, 23.323], [4.42, 10.312, 23.268], [2.05, 6.67, 14.21], [8.558, 5.238, 19.394], [8.375, 1.562, 22.892], [1.073, 6.67, 16.881], [4.42, 6.808, 23.264], [8.379, 8.56, 22.894], [1.663, 8.56, 21.504], [3.125, 5.059, 22.894], [7.227, 3.313, 23.321], [6.91, 8.56, 21.506], [5.79, 3.312, 21.794], [7.229, 10.31, 23.321], [6.918, 2.726, 18.072], [8.243, 1.072, 18.268], [5.791, 10.31, 21.795], [5.034, 3.626, 17.336], [5.286, 2.718, 14.517], [0.54, 3.311, 21.791], [5.652, 3.173, 19.693], [8.377, 5.062, 22.894], [1.654, 1.56, 21.504], [4.836, 5.066, 19.022], [0.542, 6.812, 21.794], [6.872, 5.086, 18.426], [2.887, 6.99, 16.063], [4.385, 8.566, 21.313], [4.417, 3.31, 23.263], [0.903, 8.742, 14.137], [7.668, 7.996, 16.181], [7.319, 6.665, 14.016], [2.051, 4.34, 16.479], [0.968, 4.685, 14.258], [3.812, 1.855, 19.126], [4.328, 5.57, 15.276], [8.635, 3.878, 15.14], [2.891, 3.259, 13.856], [9.905, 2.892, 14.92], [7.218, 9.589, 18.142], [3.536, 6.477, 18.012], [8.125, 0.99, 14.741], [2.724, 6.817, 12.137], [7.525, 9.056, 13.792], [9.507, 7.732, 14.68], [5.926, 5.138, 13.631], [7.854, 3.427, 16.363], [7.964, 7.819, 14.686]]}, "run_times": ["melt and quench of 2 cells with the learned potential PET-MAD, 64 runs (163 atoms): 2,156 to 5,299 s each on 4 vCPUs (AMD EPYC, Intel Xeon).", "r²SCAN relaxation, 128 runs (163 atoms): 114 to 1,486 s each on 16 vCPUs (AMD EPYC, Intel Xeon).", "HSE06 single point, 4 runs (163 atoms): 415 to 686 s each on 16 vCPUs (AMD EPYC, Intel Xeon)."]}